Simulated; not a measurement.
{"formula": "Sc5Ge2Sb", "space_group": "I4/mcm", "property": "a calculation that gave no result", "of": {"calculation": "magnetocrystalline anisotropy", "settings": {"functional": "r2SCAN", "self-consistent": false}}, "method": {"name": "magnetocrystalline anisotropy, for the crystal as relaxed in r²SCAN", "program": "dft"}, "notes": ["The remaining notes are on the crystal's structure and ground state.", "r²SCAN can give a metal moments that are too large, or that the real one lacks, and can choose the wrong order."], "structure": {"cell": {"a": 7.298, "c": 12.754}, "sites": [["Sc", "4c", 0, 0, 0], ["Sc", "16l", 0.1574, 0.6574, 0.1427], ["Ge", "8h", 0.3544, 0.8544, 0], ["Sb", "4a", 0, 0, 0.25]], "relaxed_in": "r²SCAN", "starting_structure": "a calculated one from the Alexandria database"}, "ground_state": {"method": "r²SCAN", "program": "dft", "energy_above_hull_meV_per_atom": 51, "magnetic_order": "ferromagnetic"}, "notes_on_the_results": {"notes": ["The anisotropy is not settled, since the spins' response to spin–orbit coupling could not be solved."]}, "run_times": {"this_calculation": ["r²SCAN single point with force-theorem magnetic anisotropy, stopped by an error (16 atoms, 5×5×5 k-mesh, spin-polarised): 60 s on 16 vCPUs (AMD EPYC)."]}}